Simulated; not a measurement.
{"formula": "Li2AgPtF8", "space_group": "Cmmm", "property": "magnetic ground state among collinear orders", "method": {"name": "r²SCAN", "program": "dft", "known_error": "On insulators without a U in our tests, it told rightly whether a magnet has a net moment or is an antiferromagnet in 124 of 135, missed measured ordered moments by 0.4 μB on average, and gave an order to 9 of 22 that really have none. Its competing phases and elements may have used any of our builds. Put on one zero, their energies agreed within 0.13 meV per atom in nine of ten, but about one magnetic run in fifty ended in another state."}, "notes": ["The moments are spins alone, and a site's is that within a sphere whose radius is about 0.4 of its atom's shortest bond.", "A label such as F1 counts that element's sites, in the structure's order.", "The values with spin–orbit coupling rest on a further run, with no atom moved and the spins started along c. All the others leave it out."], "caution": "Some of these results are doubtful; see the notes after them.", "values": {"magnetic_order": "antiferromagnetic", "kind_of_order_is_decided_in_this_method": true, "net_moment_μB_per_formula_unit": 0.0, "site_moments_μB": {"Ag": [0.52, -0.52], "F1": [0.12, -0.12], "F3": [0.03, -0.03]}, "with_spin_orbit": {"sizes_of_spin_moments_μB": {"Ag": 0.51}}, "without_it_on_the_same_k_points": {"sizes_of_spin_moments_μB": {"Ag": 0.52}}, "list_of_orders": [{"order": "the ground state's order (spins opposed in half of the Ag–Ag pairs at 4.62 Å and all at 6.74 Å)", "energy_meV_per_magnetic_atom": -17.9}, {"order": "spins opposed in half of the Ag–Ag pairs at 4.62 Å and none at 6.74 Å", "energy_meV_per_magnetic_atom": -17.6}, {"order": "spins opposed in none of the Ag–Ag pairs at 4.62 Å and all at 6.74 Å", "energy_meV_per_magnetic_atom": -0.3}, {"order": "spins opposed in all of the Ag–Ag pairs at 4.62 Å and all at 6.74 Å", "energy_meV_per_magnetic_atom": -0.3}, {"order": "parallel spins", "energy_meV_per_magnetic_atom": 0}]}, "structure": {"cell": {"a": 6.508, "b": 6.573, "c": 6.745}, "sites": [["Li", "4k", 0, 0, 0.2376], ["Ag", "2b", 0.5, 0, 0], ["Pt", "2c", 0.5, 0, 0.5], ["F", "4g", 0.1882, 0, 0], ["F", "4h", 0.2018, 0, 0.5], ["F", "8n", 0, 0.3021, 0.2862]], "relaxed_in": "r²SCAN", "starting_structure": "a calculated one from the Alexandria database"}, "ground_state": {"method": "r²SCAN", "program": "dft", "energy_above_hull_meV_per_atom": 40}, "notes_on_the_results": {"notes": ["By their coarse meshes of k-points, the list's energies can be several meV off.", "Spins are opposed in half of the Ag–Ag pairs at 4.62 Å and in all at 6.51 Å. The spins form alternating (111) layers, 3.8 Å apart.", "This is the lowest state found from seven collinear starts. The list's distances and energies, per Ag, are from rougher runs with fewer k-points, on the structure relaxed from parallel spins. With the full k-points, and relaxed only where that promised a gain, this state lies 17.8 meV per Ag below parallel spins. Relaxing this order promised next to no gain, so its structure is the one to which the parallel start relaxed. The list leaves out further states, from 0.0 up.", "Without a U, the gap in r²SCAN of a compound with moments on an open d shell can be several times too narrow."]}}